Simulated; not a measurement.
{"formula": "Ba3Pd6Sb2As", "space_group": "P-3m1", "property": "orbital make-up of the electronic states", "method": {"name": "r²SCAN+rVV10, with Löwdin's projections of the states", "program": "our DFT code", "known_error": "In our tests on 61 crystals, our DFT code and VASP agreed within 0.05 eV on a centre and 1 point on a share nine times in ten, but another choice of orbitals often changes a share by 10 to 60% of itself, and typically moves a centre by 0.1 eV, or by 0.3 for an early metal's d and 0.7 for a metal's p."}, "notes": ["Our DFT code projects the states on free atoms' orbitals, made orthogonal by Löwdin's method, and our own script averages over energy, so counts and shares are approximate.", "A shell's centre is the mean energy of the middle 80% of its filled states, over all its element's atoms, and its marks are the means around their 10% and 90% points. Its count includes its share of the bonds, so a formally empty shell has one too.", "Energies are from the Fermi level, and states are counted down to −12 eV, or −17 for Ba 5p, Sb 5s, Sb 5p, As 4s and As 4p. A shell may have gaps between its marks, so its centre is a mean and needn't be a level. Weight in a distant band can pull a mark far out, and the centre too.", "Densities of states are of both spins, and are converged to about 5%, except beside narrow peaks and in dips. Those at the Fermi level are averaged over about 0.1 eV, so beside a steep edge they take in its tail.", "The rest of the states lies in shells that aren't named, such as most elements' outer s, or in no orbital, as between the atoms. Most metals' empty p shells aren't projected on, so their neighbours' counts and shares take in part of that weight.", "The empty d shell of Ba is projected on for the shares, and not for the counts.", "The d shell of Ba is wide enough to take in part of the neighbours' states, so its weight at the Fermi level can be too high.", "These states are calculated without spin–orbit coupling, which would split Ba 5p and Sb 5p."], "structure": {"cell": {"a": 6.532, "c": 8.345}, "sites": [["Ba", "1a", 0, 0, 0], ["Ba", "2d", "1/3", "2/3", 0.2854], ["Pd", "6i", 0.1899, 0.8101, 0.6252], ["Sb", "2d", "1/3", "2/3", 0.8739], ["As", "1b", 0, 0, 0.5]], "relaxed_in": "r²SCAN+rVV10", "starting_structure": "a calculated one from the Alexandria database"}, "values": {"filled_shells": {"Ba 5p": {"electrons_per_atom": 6.0, "centre_eV": -13.63, "lower_mark_eV": -14.2, "upper_mark_eV": -13.2}, "Pd 4d": {"electrons_per_atom": 9.4, "centre_eV": -2.74, "lower_mark_eV": -4.3, "upper_mark_eV": -1.4}, "Sb 5s": {"electrons_per_atom": 1.7, "centre_eV": -9.2, "lower_mark_eV": -9.6, "upper_mark_eV": -5.1}, "Sb 5p": {"electrons_per_atom": 4.1, "centre_eV": -2.27, "lower_mark_eV": -4.2, "upper_mark_eV": -0.4}, "As 4s": {"electrons_per_atom": 1.5, "centre_eV": -12.27, "lower_mark_eV": -12.4, "upper_mark_eV": -8.0}, "As 4p": {"electrons_per_atom": 3.7, "centre_eV": -4.22, "lower_mark_eV": -5.9, "upper_mark_eV": -0.7}}, "states_at_the_fermi_level_per_eV_per_atom": 0.51, "mean_states_per_eV_per_atom_in_ranges_from_the_fermi_level": {"−1.5 to 0 eV": 0.57, "−0.3 to 0 eV": 0.54, "0 to 0.3 eV": 0.39, "0 to 1.5 eV": 0.3}, "shares_at_the_fermi_level_percent": {"Pd 4d": 42, "Sb 5p": 27, "Ba 5d": 13, "As 4p": 9, "the rest": 8}, "states_at_the_fermi_level_per_eV_per_atom_of_its_element": {"Ba 5d": 0.27, "Pd 4d": 0.43, "Sb 5s": 0.009, "Sb 5p": 0.84, "As 4s": 0.007, "As 4p": 0.56}}, "ground_state": {"method": "r²SCAN+rVV10", "program": "our DFT code", "energy_above_hull_meV_per_atom": 79, "magnetic_order": "none"}, "notes_on_the_results": {"notes": ["Within 1.5 eV of the Fermi level the density of states, per eV and atom and averaged over about 0.1 eV, is highest (1.13) at the lower end of that range. Within 1.5 eV of the Fermi level it is lowest (0.19) at +0.35 eV."]}, "run_times": {"this_property": ["Our DFT code, r²SCAN+rVV10 single point with density of states, 2 runs (12 atoms, 245 k-points, 1,152-point k-mesh for the density of states): 30 to 87 s each on 16 vCPUs.", "Of these, the runs added for the analysis of the shells (methods run: r²SCAN+rVV10) used 23 vCPU-minutes.", "Of these, the runs added for the analysis of the Fermi level (methods run: r²SCAN+rVV10) used 8.0 vCPU-minutes.", "A calculation may also rest on runs that weren't added for it."]}}